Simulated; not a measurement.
{"formula": "MnGaF5·2H2O", "space_group": "Imma", "property": "infrared spectrum", "method": {"name": "r²SCAN+U (U = 1.7 eV on Mn), from the harmonic vibrations at Γ and the Born charges, with those charges from Berry phases, and with the electronic permittivity in HSE06", "program": "dft", "known_error": "In our tests of r²SCAN on 200 measured infrared and Raman lines of 41 crystals, half of the frequencies were within 1.6% and nine in ten within 7%, soft ones worst, but no intensity was compared with a measurement; none of those tests was on a magnet."}, "notes": ["In our tests HSE06's electronic permittivity was 5% below the measured one in MnO, and 7 to 25% below PBEsol+U's in four oxides.", "By symmetry, the optical modes are 9Ag + 7B1g + 8B2g + 9B3g, seen in Raman spectra alone; 12B1u + 11B2u + 10B3u, seen in infrared spectra alone; and 9Au, seen in neither.", "Only a few kinds of bond are examined in naming a mode's motion, so it may also stretch others.", "The lines are at their harmonic, transverse frequencies. Stability away from Γ wasn't calculated. Intensities are areas, averaged over directions and for a mole of the formula as it's written. A relative one has the largest as 100, and is null where symmetry forbids the line. Brackets give the direction of the field that is absorbed. Only the main shares of the kinetic energy are given.", "Harmonic stretches of bonds to H lie several per cent above the real ones.", "The remaining notes are on the crystal's structure and ground state.", "In our tests on five chlorides and bromides, the gap in r²SCAN with a U was up to 1.5 eV too narrow. We have tested no fluoride, whose gap may be several eV too narrow.", "r²SCAN+U can choose the wrong magnetic order, or give one to a crystal that really has none."], "structure": {"cell": {"a": 7.515, "b": 10.771, "c": 6.6}, "sites": [["Mn", "4a", 0, 0, 0], ["Ga", "4c", 0.25, 0.25, 0.25], ["O", "8h", 0, 0.072, 0.6971], ["H", "16j", 0.1031, 0.0928, 0.6149], ["F", "4e", 0, 0.25, 0.3152], ["F", "16j", 0.2145, 0.1263, 0.0535]], "relaxed_in": "r²SCAN+U (U = 1.7 eV on Mn)", "starting_structure": "a calculated one from the Materials Project"}, "values": {"infrared_active_lines": 33, "strongest_line_cm-1": 3627, "its_intensity_km_per_mol": 2050, "total_intensity_km_per_mol": 6345, "highest_polar_longitudinal_frequency_cm-1": 3677, "lines": [{"frequency_cm-1": 81, "symmetry": "B1u (∥ c)", "relative_intensity": 0, "raman_active": false, "kinetic_energy": "O 77%", "motion": "shifts H₂O groups"}, {"frequency_cm-1": 85, "symmetry": "B2u (∥ b)", "relative_intensity": 1, "raman_active": false, "kinetic_energy": "O 73%", "motion": "shifts H₂O groups"}, {"frequency_cm-1": 88, "symmetry": "B1g", "relative_intensity": null, "raman_active": true, "kinetic_energy": "F 94%"}, {"frequency_cm-1": 93, "symmetry": "B3g", "relative_intensity": null, "raman_active": true, "kinetic_energy": "F 80%, O 18%"}, {"frequency_cm-1": 100, "symmetry": "B2u (∥ b)", "relative_intensity": 0, "raman_active": false, "kinetic_energy": "Mn 60%, O 33%"}, {"frequency_cm-1": 102, "symmetry": "Au", "relative_intensity": null, "raman_active": false, "kinetic_energy": "Mn 41%, F 29%, Ga 28%"}, {"frequency_cm-1": 113, "symmetry": "B3u (∥ a)", "relative_intensity": 0, "raman_active": false, "kinetic_energy": "F 55%, Ga 42%"}, {"frequency_cm-1": 119, "symmetry": "B1u (∥ c)", "relative_intensity": 0, "raman_active": false, "kinetic_energy": "Mn 51%, O 17%, Ga 16%"}, {"frequency_cm-1": 133, "symmetry": "Ag", "relative_intensity": null, "raman_active": true, "kinetic_energy": "O 94%", "motion": "shifts H₂O groups"}, {"frequency_cm-1": 135, "symmetry": "B3g", "relative_intensity": null, "raman_active": true, "kinetic_energy": "O 77%, F 21%", "motion": "shifts H₂O groups"}, {"frequency_cm-1": 136, "symmetry": "B1u (∥ c)", "relative_intensity": 5, "raman_active": false, "kinetic_energy": "Mn 58%, F 26%"}, {"frequency_cm-1": 138, "symmetry": "Au", "relative_intensity": null, "raman_active": false, "kinetic_energy": "F 54%, O 22%"}, {"frequency_cm-1": 151, "symmetry": "B3g", "relative_intensity": null, "raman_active": true, "kinetic_energy": "F 99%"}, {"frequency_cm-1": 156, "symmetry": "B3u (∥ a)", "relative_intensity": 0, "raman_active": false, "kinetic_energy": "Ga 49%, Mn 19%, O 16%"}, {"frequency_cm-1": 157, "symmetry": "B2u (∥ b)", "relative_intensity": 6, "raman_active": false, "kinetic_energy": "F 54%, Mn 44%"}, {"frequency_cm-1": 163, "symmetry": "Ag", "relative_intensity": null, "raman_active": true, "kinetic_energy": "F 96%"}, {"frequency_cm-1": 175, "symmetry": "B2g", "relative_intensity": null, "raman_active": true, "kinetic_energy": "O 77%", "motion": "shifts H₂O groups"}, {"frequency_cm-1": 182, "symmetry": "B1u (∥ c)", "relative_intensity": 0, "raman_active": false, "kinetic_energy": "F 80%"}, {"frequency_cm-1": 187, "symmetry": "B3u (∥ a)", "relative_intensity": 2, "raman_active": false, "kinetic_energy": "F 35%, Mn 23%, O 21%"}, {"frequency_cm-1": 188, "symmetry": "B2u (∥ b)", "relative_intensity": 0, "raman_active": false, "kinetic_energy": "F 91%"}, {"frequency_cm-1": 190, "symmetry": "B1g", "relative_intensity": null, "raman_active": true, "kinetic_energy": "O 73%", "motion": "shifts H₂O groups"}, {"frequency_cm-1": 192, "symmetry": "Au", "relative_intensity": null, "raman_active": false, "kinetic_energy": "O 49%, F 39%", "motion": "shifts H₂O groups"}, {"frequency_cm-1": 228, "symmetry": "B2g", "relative_intensity": null, "raman_active": true, "kinetic_energy": "F 99%"}, {"frequency_cm-1": 238, "symmetry": "Au", "relative_intensity": null, "raman_active": false, "kinetic_energy": "F 57%, Ga 24%, O 16%"}, {"frequency_cm-1": 243, "symmetry": "B1g", "relative_intensity": null, "raman_active": true, "kinetic_energy": "F 90%"}, {"frequency_cm-1": 258, "symmetry": "B2u (∥ b)", "relative_intensity": 2, "raman_active": false, "kinetic_energy": "F 85%"}, {"frequency_cm-1": 259, "symmetry": "B3u (∥ a)", "relative_intensity": 11, "raman_active": false, "kinetic_energy": "F 46%, O 36%"}, {"frequency_cm-1": 263, "symmetry": "Ag", "relative_intensity": null, "raman_active": true, "kinetic_energy": "F 97%"}, {"frequency_cm-1": 274, "symmetry": "B2g", "relative_intensity": null, "raman_active": true, "kinetic_energy": "F 87%"}, {"frequency_cm-1": 284, "symmetry": "B1u (∥ c)", "relative_intensity": 0, "raman_active": false, "kinetic_energy": "F 86%"}, {"frequency_cm-1": 293, "symmetry": "Ag", "relative_intensity": null, "raman_active": true, "kinetic_energy": "F 75%, O 23%"}, {"frequency_cm-1": 302, "symmetry": "B2u (∥ b)", "relative_intensity": 2, "raman_active": false, "kinetic_energy": "F 39%, Ga 32%, Mn 26%"}, {"frequency_cm-1": 307, "symmetry": "B1u (∥ c)", "relative_intensity": 0, "raman_active": false, "kinetic_energy": "Ga 44%, F 29%, Mn 24%"}, {"frequency_cm-1": 310, "symmetry": "Au", "relative_intensity": null, "raman_active": false, "kinetic_energy": "Mn 40%, F 39%, Ga 20%"}, {"frequency_cm-1": 311, "symmetry": "B3g", "relative_intensity": null, "raman_active": true, "kinetic_energy": "F 79%, O 18%"}, {"frequency_cm-1": 318, "symmetry": "B3u (∥ a)", "relative_intensity": 11, "raman_active": false, "kinetic_energy": "F 41%, Mn 30%, Ga 27%"}, {"frequency_cm-1": 336, "symmetry": "B3g", "relative_intensity": null, "raman_active": true, "kinetic_energy": "O 62%, F 28%", "motion": "shifts H₂O groups"}, {"frequency_cm-1": 341, "symmetry": "B1g", "relative_intensity": null, "raman_active": true, "kinetic_energy": "H 62%, F 38%", "motion": "turns H₂O groups"}, {"frequency_cm-1": 345, "symmetry": "B1u (∥ c)", "relative_intensity": 0, "raman_active": false, "kinetic_energy": "Ga 50%, F 35%"}, {"frequency_cm-1": 381, "symmetry": "B2u (∥ b)", "relative_intensity": 8, "raman_active": false, "kinetic_energy": "H 41%, O 40%"}, {"frequency_cm-1": 387, "symmetry": "B2g", "relative_intensity": null, "raman_active": true, "kinetic_energy": "F 98%", "motion": "stretches Ga–F"}, {"frequency_cm-1": 388, "symmetry": "B1u (∥ c)", "relative_intensity": 5, "raman_active": false, "kinetic_energy": "O 58%, Mn 24%", "motion": "shifts H₂O groups"}, {"frequency_cm-1": 390, "symmetry": "Ag", "relative_intensity": null, "raman_active": true, "kinetic_energy": "O 63%, F 29%", "motion": "shifts H₂O groups"}, {"frequency_cm-1": 398, "symmetry": "B1g", "relative_intensity": null, "raman_active": true, "kinetic_energy": "F 62%, H 36%"}, {"frequency_cm-1": 423, "symmetry": "B2u (∥ b)", "relative_intensity": 21, "raman_active": false, "kinetic_energy": "H 56%, O 25%"}, {"frequency_cm-1": 451, "symmetry": "B3g", "relative_intensity": null, "raman_active": true, "kinetic_energy": "F 89%", "motion": "stretches Ga–F"}, {"frequency_cm-1": 486, "symmetry": "B2g", "relative_intensity": null, "raman_active": true, "kinetic_energy": "H 93%", "motion": "turns H₂O groups"}, {"frequency_cm-1": 489, "symmetry": "B1u (∥ c)", "relative_intensity": 14, "raman_active": false, "kinetic_energy": "H 69%", "motion": "turns H₂O groups"}, {"frequency_cm-1": 490, "symmetry": "B3u (∥ a)", "relative_intensity": 7, "raman_active": false, "kinetic_energy": "F 64%, H 20%, Ga 16%", "motion": "stretches Ga–F"}, {"frequency_cm-1": 496, "symmetry": "B1u (∥ c)", "relative_intensity": 4, "raman_active": false, "kinetic_energy": "F 70%, Ga 16%", "motion": "stretches Ga–F"}, {"frequency_cm-1": 499, "symmetry": "B2u (∥ b)", "relative_intensity": 16, "raman_active": false, "kinetic_energy": "F 77%, Ga 22%", "motion": "stretches Ga–F"}, {"frequency_cm-1": 504, "symmetry": "Au", "relative_intensity": null, "raman_active": false, "kinetic_energy": "F 73%, Ga 19%", "motion": "stretches Ga–F"}, {"frequency_cm-1": 517, "symmetry": "B3u (∥ a)", "relative_intensity": 3, "raman_active": false, "kinetic_energy": "F 85%", "motion": "stretches Ga–F"}, {"frequency_cm-1": 543, "symmetry": "Ag", "relative_intensity": null, "raman_active": true, "kinetic_energy": "F 98%", "motion": "stretches Ga–F"}, {"frequency_cm-1": 570, "symmetry": "B3u (∥ a)", "relative_intensity": 0, "raman_active": false, "kinetic_energy": "H 72%, F 21%", "motion": "turns H₂O groups"}, {"frequency_cm-1": 573, "symmetry": "Au", "relative_intensity": null, "raman_active": false, "kinetic_energy": "H 93%", "motion": "turns H₂O groups"}, {"frequency_cm-1": 588, "symmetry": "B2g", "relative_intensity": null, "raman_active": true, "kinetic_energy": "F 91%", "motion": "stretches Ga–F"}, {"frequency_cm-1": 603, "symmetry": "B3u (∥ a)", "relative_intensity": 8, "raman_active": false, "kinetic_energy": "H 93%", "motion": "turns H₂O groups"}, {"frequency_cm-1": 609, "symmetry": "B1g", "relative_intensity": null, "raman_active": true, "kinetic_energy": "H 94%", "motion": "turns H₂O groups"}, {"frequency_cm-1": 621, "symmetry": "B3g", "relative_intensity": null, "raman_active": true, "kinetic_energy": "H 92%", "motion": "turns H₂O groups"}, {"frequency_cm-1": 679, "symmetry": "Au", "relative_intensity": null, "raman_active": false, "kinetic_energy": "H 91%", "motion": "turns H₂O groups"}, {"frequency_cm-1": 686, "symmetry": "B2g", "relative_intensity": null, "raman_active": true, "kinetic_energy": "H 89%", "motion": "turns H₂O groups"}, {"frequency_cm-1": 690, "symmetry": "Ag", "relative_intensity": null, "raman_active": true, "kinetic_energy": "H 93%", "motion": "turns H₂O groups"}, {"frequency_cm-1": 1659, "symmetry": "B3g", "relative_intensity": null, "raman_active": true, "kinetic_energy": "H 92%", "motion": "bends H₂O groups"}, {"frequency_cm-1": 1666, "symmetry": "B1u (∥ c)", "relative_intensity": 11, "raman_active": false, "kinetic_energy": "H 93%", "motion": "bends H₂O groups"}, {"frequency_cm-1": 1695, "symmetry": "B2u (∥ b)", "relative_intensity": 2, "raman_active": false, "kinetic_energy": "H 93%", "motion": "bends H₂O groups"}, {"frequency_cm-1": 1698, "symmetry": "Ag", "relative_intensity": null, "raman_active": true, "kinetic_energy": "H 93%", "motion": "bends H₂O groups"}, {"frequency_cm-1": 3579, "symmetry": "B2u (∥ b)", "relative_intensity": 8, "raman_active": false, "kinetic_energy": "H 96%", "motion": "stretches O–H symmetrically"}, {"frequency_cm-1": 3583, "symmetry": "Ag", "relative_intensity": null, "raman_active": true, "kinetic_energy": "H 96%", "motion": "stretches O–H symmetrically"}, {"frequency_cm-1": 3587, "symmetry": "B1u (∥ c)", "relative_intensity": 57, "raman_active": false, "kinetic_energy": "H 96%", "motion": "stretches O–H symmetrically"}, {"frequency_cm-1": 3598, "symmetry": "B3g", "relative_intensity": null, "raman_active": true, "kinetic_energy": "H 96%", "motion": "stretches O–H symmetrically"}, {"frequency_cm-1": 3618, "symmetry": "B1g", "relative_intensity": null, "raman_active": true, "kinetic_energy": "H 92%", "motion": "stretches O–H antisymmetrically"}, {"frequency_cm-1": 3627, "symmetry": "B3u (∥ a)", "relative_intensity": 100, "raman_active": false, "kinetic_energy": "H 92%", "motion": "stretches O–H antisymmetrically"}, {"frequency_cm-1": 3628, "symmetry": "Au", "relative_intensity": null, "raman_active": false, "kinetic_energy": "H 92%", "motion": "stretches O–H antisymmetrically"}, {"frequency_cm-1": 3628, "symmetry": "B2g", "relative_intensity": null, "raman_active": true, "kinetic_energy": "H 92%", "motion": "stretches O–H antisymmetrically"}]}, "ground_state": {"method": "r²SCAN+U", "program": "dft", "energy_above_hull_meV_per_atom": 0, "magnetic_order": "antiferromagnetic"}, "notes_on_the_results": {"notes": ["The Born charges, as means over directions and each element's atoms, are 2.32 for Mn, 3.13 for Ga, −0.98 for O, 0.54 for H and −1.13 for F. A line's dipole needn't follow from the mean Born charges, since their principal values run from 0.31 to 0.91 for H and from −1.90 to −0.68 for F."]}, "run_times": {"this_property": ["r²SCAN+U finite-difference Γ-point phonons with their ground state (26 atoms, 45 k-points, spin-polarised): 5.6 min on 16 vCPUs (AMD EPYC).", "r²SCAN+U single point with Berry-phase polarisation, 24 runs (26 atoms, 4×4×4 k-mesh, spin-polarised): 8 to 24 s each on 16 vCPUs (AMD EPYC), summing to 6.8 min.", "HSE06 single point (26 atoms, 16 k-points, spin-polarised): 27 s on 16 vCPUs (AMD EPYC).", "HSE06 DFPT permittivity and Born charges with their ground state (26 atoms, 16 k-points, further k-points of its own for the field's response, spin-polarised): 3.3 min on 32 vCPUs (AMD EPYC).", "Together these used 5.2 vCPU-hours."]}}